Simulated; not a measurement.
{"formula": "Cu2HgF4", "space_group": "C2/c", "property": "electric field gradients and quadrupole couplings", "method": {"name": "r²SCAN", "program": "dft", "known_error": "These runs use the DFT code's usual PAW data, as the ground state did."}, "notes": ["The gradients are for atoms at rest. Vzz is the tensor's principal value of largest size. A coupling is the size of eQVzz/h, for the isotope's tabulated quadrupole moment Q (Stone, IAEA, INDC(NDS)-0833, 2021). A site's number counts its element's sites in the structure's order.", "Spin–orbit coupling is left out, which can move the gradients at and beside Hg. In our tests it moved some heavy elements' by next to nothing, and Bi's in Bi₂Se₃ by over half.", "We haven't compared a gradient at Hg with measurement, so the known error doesn't cover it.", "The gradients are those of the magnetic state, whose order, uneven filling of the orbitals or slight distortion can give a site a gradient or an asymmetry that the structure's symmetry forbids. Where it makes a site's atoms differ, the largest is given. An NQR line leaves out the hyperfine field of that order, which would split it.", "The remaining notes are on the crystal's structure and ground state.", "Without a U, r²SCAN can turn an insulating oxide or halide with moments into a metal.", "r²SCAN can give a metal moments that are too large, or that the real one lacks, and can choose the wrong order."], "caution": "The crystal's structure or ground state is in some doubt; see the notes after the results.", "structure": {"cell": {"a": 9.709, "b": 8.811, "c": 5.525, "beta": 115.82}, "sites": [["Cu", "4a", 0, 0, 0], ["Cu", "4c", 0.25, 0.25, 0], ["Hg", "4e", 0, 0.4833, 0.25], ["F", "8f", 0.0909, 0.1958, 0.0946], ["F", "8f", 0.1888, 0.0881, 0.7461]], "relaxed_in": "r²SCAN", "starting_structure": "a calculated one from the Alexandria database"}, "values": {"sites": {"Cu1": {"Vzz_1e21_V_per_m2": -5.08, "asymmetry": 0.1, "isotope": "63Cu", "quadrupole_coupling_size_MHz": 27.0, "highest_NQR_line_MHz": 13.5}, "Cu2": {"Vzz_1e21_V_per_m2": -6.99, "asymmetry": 0.1, "isotope": "63Cu", "quadrupole_coupling_size_MHz": 37.2, "highest_NQR_line_MHz": 18.6}, "Hg": {"Vzz_1e21_V_per_m2": -28.5, "asymmetry": 0.08, "Vzz_axis": "along c (towards a neighbouring Hg)", "isotope": "201Hg", "quadrupole_coupling_size_MHz": 267, "highest_NQR_line_MHz": 134}, "F1": {"Vzz_1e21_V_per_m2": 10.2, "asymmetry": 0.75}, "F2": {"Vzz_1e21_V_per_m2": 12.4, "asymmetry": 0.34}}}, "ground_state": {"method": "r²SCAN", "program": "dft", "energy_above_hull_meV_per_atom": 76, "magnetic_order": "ferromagnetic", "kind_of_order_is_decided_in_this_method": false}, "notes_on_the_results": {"notes": ["At Cu1, Cu2, F1 and F2, a coarser mesh of k-points may change the gradient by up to a quarter, or by 0.04 × 10²¹ V/m² where it is small.", "The remaining notes are on the crystal's structure and ground state.", "The magnetic order is undecided, since the lowest states are too close to rank with confidence."]}, "run_times": {"this_property": ["r²SCAN single point with electric field gradients (14 atoms, 936 k-points, spin-polarised): 2.4 min on 16 vCPUs (Intel Xeon).", "r²SCAN single point with electric field gradients on a coarser k-mesh as a check (14 atoms, 441 k-points, spin-polarised): 37 s on 16 vCPUs (Intel Xeon).", "Together these used 48 vCPU-minutes."]}}